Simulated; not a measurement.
{"formula": "W2RhIr", "space_group": "Pmmm", "property": "plasma frequency and Fermi velocity", "method": {"name": "r²SCAN", "program": "The DFT code and BoltzTraP2 26.3.1", "known_error": "In our tests on 28 metals, its plasma frequencies missed the measured ones by 13% in the median and were mostly too high, most of all in the magnets Fe and FeSn, at 1.7 and 2.6 times the measured."}, "notes": ["BoltzTraP2 interpolated the bands from 1395 irreducible k-points. The sums over the Fermi surface are at 300 K, without spin–orbit coupling. The plasma frequency is Drude's, unscreened. All electrons are taken to have one mean free path λ, which isn't calculated. Correlations that make electrons heavier are left out."], "values": {"plasma_frequency_eV": 6.93, "rms_fermi_velocity_1e5_m_per_s": 8.14, "resistivity_times_mean_free_path_1e-16_ohm_m2": 8.74, "lowest_plasma_frequency_eV": 6.64, "highest_plasma_frequency_eV": 7.18, "resistivity_times_mean_free_path_along_best_axis_1e-16_ohm_m2": 7.94, "resistivity_times_mean_free_path_along_worst_axis_1e-16_ohm_m2": 9.35}, "structure": {"cell": {"a": 2.749, "b": 3.907, "c": 5.497}, "sites": [["W", "2q", 0, 0, 0.2506], ["Rh", "1f", 0.5, 0.5, 0], ["Ir", "1h", 0.5, 0.5, 0.5]], "relaxed_in": "r²SCAN", "starting_structure": "a calculated one from the Alexandria database"}, "ground_state": {"method": "r²SCAN", "program": "dft", "energy_above_hull_meV_per_atom": 19, "magnetic_order": "none"}, "notes_on_the_results": {"notes": ["The plasma frequency is 7.18 eV along a, 6.96 along c and 6.64 along b, with a root mean square of 6.93. On their own k-mesh, these sums have 0.41 states per eV and atom at the Fermi level.", "The resistivity times λ is 7.94 × 10⁻¹⁶ Ω m² along a, 9.06 along c and 9.35 along b, with a harmonic mean of 8.74."]}, "run_times": {"this_property": ["r²SCAN single point with band energies, 4 runs (4 atoms, 700 k-points): from 7 s (bands at 212 k-points) to 19 s (bands at 320 k-points) on 4 vCPUs, summing to 52 s.", "r²SCAN single point with band energies (4 atoms, 700 k-points, bands at 1,395 k-points): 7 s on 16 vCPUs (AMD EPYC).", "BoltzTraP2, band interpolation and Boltzmann transport, 3 runs (4 atoms, 6 bands): from 9 s (212 irreducible k-points) to 19 s (1,395 irreducible k-points) on 4 vCPUs (AMD EPYC), summing to 38 s.", "Together these used 7.9 vCPU-minutes."]}}